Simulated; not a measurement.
{"formula": "Ag2SnSe3", "space_group": "Imm2", "property": "point defect", "of": {"defect": "interstitial Ag"}, "method": {"name": "r²SCAN+rVV10 supercell at one k-point, searched from several starting structures in PBEsol, corrected for its size, and set against HSE06's band edges", "program": "VASP 6.6.1, with our DFT code for the band edges and the permittivity, and pydefect 0.10.1 for the correction", "known_error": "This sort of defect wasn't checked systematically, but donors' levels deeper than 0.1 eV were 0.4 eV from measured ones on average, and anion vacancies' 0.6 eV; formation energies were 0.5 eV off for Schottky and Frenkel pairs, nearly all in halides, and a like calculation of neutral oxygen vacancies was 0.8 eV off; those tests had no host whose gap r²SCAN closes."}, "notes": ["Charges from +3 to −1 were calculated, in a supercell of 48 atoms whose images lie 10.4 Å apart. There, at one mean-value k-point, away from Γ, VASP relaxed ten defect structures with PBEsol, and then, with r²SCAN+rVV10, the best at each charge that the defect held. A relaxation stops, often at its first step in the second functional, once it is predicted to gain under 4 meV more in the first or 8 meV in the second, and that gain is counted. One that runs out of steps may have up to 50 meV left. The size correction (after Kumagai and Oba) uses a static permittivity of 10.0 to 13.0 by axis, from our DFT code's perturbation theory with r²SCAN. That functional gives this crystal next to no gap, so the permittivity is a rough one, from a coarse k-mesh that avoids the points of high symmetry, and with the response to a field in HSE06.", "Where Ag has a partly filled d or f shell, its levels are less sure, since r²SCAN misplaces such a shell.", "The values leave out spin–orbit coupling.", "The remaining notes are on the crystal's structure and ground state.", "r²SCAN+rVV10 puts Cu's and Ag's filled d levels too high, so such a compound's gap is typically 0.6 to 1.1 eV too narrow, and can close."], "caution": "Some of these results are doubtful; see the notes after them.", "structure": {"cell": {"a": 4.216, "b": 12.638, "c": 6.156}, "sites": [["Ag", "4d", 0, 0.3357, 0], ["Sn", "2a", 0, 0, 0.0338], ["Se", "2b", 0, 0.5, 0.2707], ["Se", "4d", 0, 0.1679, 0.2512]], "relaxed_in": "r²SCAN+rVV10", "starting_structure": "a calculated one from the Open Quantum Materials Database"}, "values": {"host_band_gap_eV": 0.11, "stable_charges": [1, 0], "transition_levels": [{"charges": "+1/0", "above_valence_band_eV": 0.05, "below_conduction_band_eV": 0.06, "kind": "shallow donor"}], "formation_energy_with_fermi_level_at_valence_band_top_eV": {"+1": 0.36, "0": 0.41}, "formation_energy_with_fermi_level_in_mid_gap_eV": 0.41, "growth_for_these_energies": {"favours_the_defect": "most", "chemical_potentials_from_elements_at_0_K_eV": {"Ag": -0.1}, "in_equilibrium_with": ["the phases into which the crystal would decompose, in its place", "solid Ag₈SnSe₆ from the Materials Project", "solid AgSnSe₂ from the Materials Project"]}, "opposite_growth": {"chemical_potentials_from_elements_at_0_K_eV": {"Ag": -0.17}, "in_equilibrium_with": ["the phases into which the crystal would decompose, in its place", "solid SnSe₂ from the Materials Project", "solid AgSe₂ (structure by analogy)"], "adds_to_formation_energy_eV": 0.07}}, "ground_state": {"method": "r²SCAN+rVV10", "program": "our DFT code", "energy_above_hull_meV_per_atom": 34, "magnetic_order": "none"}, "notes_on_the_results": {"notes": ["Aligned by the mean electrostatic potential, HSE06's valence-band top lies 0.35 eV below r²SCAN+rVV10's, and its conduction-band bottom 0.19 eV below r²SCAN+rVV10's, whose bands overlap by 0.05 eV with the supercell's settings. Since its bands meet or nearly do, r²SCAN+rVV10's edges needn't be the same states as HSE06's, so whatever rests on them is rough. Unless it is said below, a deep level stays put while those edges move, so its depth changes by that edge's shift.", "The level (+1/0) is shallow: no deeper state of its electron was found by a search that began in PBEsol, and a hydrogen-like model with a calculated band mass of 0.54 free-electron masses binds it by roughly 0.06 eV.", "At a charge of +1, it has 3 Se at 2.63 to 2.72 Å and 3 Ag at 2.73 Å.", "These energies put the crystal 34 meV per atom above its competing phases of other formulas, so it is taken as level with them, which narrows the chemical potentials' range or fixes them. From its element at 0 K, whatever else that would form, it costs 0.10 eV less.", "These numbers aren't settled, and are only for information. With the Fermi level at the valence-band top, the formation energy came out at 1.82 eV at a charge of −1.", "The level (+1/0) lies so near the valence-band top that the charge +1 may not be stable. Only its likeliest places were calculated, so a lower one may have been missed. With so narrow a gap in r²SCAN the bands are far from parabolic, so the band mass is rough, and so is a shallow level's depth. Only the nearest neighbours are listed, so longer bonds may be left out.", "The remaining notes are on the crystal's structure and ground state.", "Another structure of this formula, one built by analogy in space group Cc, lies 16 meV per atom below the crystal."]}, "run_times": {"this_property": ["Our DFT code, r²SCAN single point, 2 runs (6 atoms): 8 s (72 k-points) and 24 s (540 k-points) on 4 vCPUs (AMD EPYC).", "Our DFT code, r²SCAN single point with band energies, 2 runs (6 atoms, 320 k-points): 13 s (bands at 210 k-points) and 27 s (bands at 711 k-points) on 16 vCPUs (AMD EPYC).", "Our DFT code, r²SCAN single point with band energies, 3 runs (6 atoms): from 12 s (135 k-points, bands at 4 k-points) to 23 s (320 k-points, bands at 36 k-points) on 4 vCPUs (AMD EPYC), summing to 56 s.", "Our DFT code, HSE06 single point with band energies, 3 runs (6 atoms, 135 k-points): from 2.1 min (bands at 5 k-points) to 2.4 min (bands at 7 k-points) on 16 vCPUs (AMD EPYC), summing to 6.8 min.", "Our DFT code, HSE06 single point (6 atoms, 135 k-points): 65 s on 16 vCPUs (AMD EPYC).", "Our DFT code, r²SCAN DFPT permittivity and Born charges with their ground state, stopped by an error (6 atoms, 48 k-points): 80 s on 16 vCPUs (AMD EPYC).", "Our DFT code, HSE06 DFPT permittivity and Born charges with their ground state (6 atoms, 48 k-points): 24 min on 16 vCPUs (AMD EPYC).", "Our DFT code, r²SCAN DFPT Γ-point phonons with their ground state (6 atoms, 48 k-points): 8.5 min on 4 vCPUs (AMD EPYC).", "pydefect, finite-size charge corrections, 10 runs: 2 to 3 s each on 4 vCPUs, summing to 24 s.", "Its runs, timed or not, include those on the perfect crystal, and any on an element, but not those behind its hull of competing phases."]}}